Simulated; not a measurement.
{"formula": "Sc5CuAg4", "space_group": "P4/mmm", "property": "relaxed structure and formation energy", "method": {"name": "r²SCAN", "program": "dft", "known_error": "On alloys and other crystals with few anions or none in our tests, it missed measured formation enthalpies by 0.05 eV per atom and volumes by 1.5% on average. Its competing phases and elements may have used any of our builds. Put on one zero, their energies agreed within 0.13 meV per atom in nine of ten, but about one magnetic run in fifty ended in another state."}, "notes": ["A learned potential took the relaxation's first steps, and DFT finished it. No distortion of lower symmetry was looked for, except any that an order of spins or orbitals brings, so the crystal may be unstable against one.", "The hull is built from a list of measured and predicted phases of these elements, in the same method. Most of those were relaxed by a learned potential and then loosely by DFT, which in a few left the potential's cell as it was.", "In our tests the cohesive energies of 22 transition metals missed by 0.4 eV per atom on average, and a compound carries its elements' errors in proportion.", "The states at the Fermi level are averaged over about 0.1 eV.", "A label such as Sc1 counts that element's sites, in the structure's order.", "The formation energy is relative to hcp Sc (ferromagnetic in r²SCAN, unlike the real metal; the moments lower that metal by about 40 meV per Sc atom), fcc Cu and fcc Ag.", "Our list of phases has no other structure of this formula, so none was compared."], "structure": {"cell": {"a": 3.368, "c": 17.033}, "sites": [["Sc", "1a", 0, 0, 0], ["Sc", "2g", 0, 0, 0.2043], ["Sc", "2g", 0, 0, 0.4092], ["Cu", "1d", 0.5, 0.5, 0.5], ["Ag", "2h", 0.5, 0.5, 0.1022], ["Ag", "2h", 0.5, 0.5, 0.3061]], "relaxed_in": "r²SCAN", "before_relaxation": {"source": "a calculated one from the Alexandria database", "space_group": "P4/mmm", "cell": {"a": 3.38, "c": 17.299}, "sites": [["Sc", "1a", 0, 0, 0], ["Sc", "2g", 0, 0, 0.2043], ["Sc", "2g", 0, 0, 0.4087], ["Cu", "1d", 0.5, 0.5, 0.5], ["Ag", "2h", 0.5, 0.5, 0.1022], ["Ag", "2h", 0.5, 0.5, 0.3058]]}}, "values": {"formation_energy_eV_per_atom": -0.263, "energy_above_hull_meV_per_atom": 4, "cohesive_energy_eV_per_atom": 3.81, "band_gap_eV": 0.0, "states_at_fermi_level_per_eV_per_atom": 0.68, "unenhanced_sommerfeld_coefficient_mJ_per_K2_per_mol_of_atoms": 1.6, "density_g_per_cm3": 6.19, "volume_Å3_per_atom": 19.32, "magnetic_order": "none", "dimensions_of_bonding": 3, "is_polar": false, "nearest_neighbours_Å": {"Sc–Cu": 2.84, "Sc–Ag": 2.95}, "neighbours": {"Sc1": "8 Ag at 2.95 Å and 6 Sc (4 at 3.37 and 2 at 3.48 Å)", "Sc2": "8 Ag at 2.95 Å and 6 Sc (4 at 3.37, 1 at 3.48 and 1 at 3.49 Å)", "Sc3": "4 Cu at 2.84 Å, 4 Ag at 2.96 Å and 6 Sc (1 at 3.09, 4 at 3.37 and 1 at 3.49 Å)", "Cu": "8 Sc at 2.84 Å and 2 Ag at 3.30 Å", "Ag1": "8 Sc at 2.95 Å and 6 Ag (4 at 3.37, 1 at 3.47 and 1 at 3.48 Å)", "Ag2": "8 Sc (4 at 2.95 and 4 at 2.96 Å), 1 Cu at 3.30 Å and 5 Ag (4 at 3.37 and 1 at 3.47 Å)"}, "shortest_distances_of_other_pairs_Å": {"Cu–Cu": 3.37}, "lowest_mixture_of_other_formulas": [{"formula": "ScAg", "space_group": "Pm-3m", "share_of_atoms": 0.8, "formation_energy_eV_per_atom": -0.266, "structure_is_from": "the Materials Project"}, {"formula": "ScCu", "space_group": "Pm-3m", "share_of_atoms": 0.2, "formation_energy_eV_per_atom": -0.27, "structure_is_from": "the Materials Project"}], "energy_above_that_mixture_meV_per_atom": 4}, "notes_on_the_results": {"notes": ["The relaxed crystal is itself among the listed phases, one from Alexandria.", "No lower state came from starting with parallel or opposed spins."]}, "run_times": {"relaxation_and_ground_state": ["The learned potential PET-MAD, first guess at the structure, which DFT may not use (10 atoms): 11 s on 4 vCPUs (Intel Xeon).", "r²SCAN single point, 13 runs: from 11 s (10 atoms, 50 k-points, spin-polarised) to 34 s (20 atoms, 81 k-points, spin-polarised, light settings) on 4 vCPUs (AMD EPYC), summing to 4.0 min.", "r²SCAN single point (20 atoms, 98 k-points, spin-polarised, light settings): 14 s on 16 vCPUs (AMD EPYC).", "r²SCAN relaxation, 2 runs (10 atoms, 4 steps): 9 s (256 k-points) and 14 s (484 k-points) on 16 vCPUs (AMD EPYC).", "r²SCAN single point with band energies (10 atoms, 256 k-points, bands at 141 k-points): 14 s on 16 vCPUs (AMD EPYC).", "Together these used 30 vCPU-minutes."]}}